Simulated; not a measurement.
{"formula": "Li2In2SiS6", "space_group": "Cc", "property": "an insulator's optical gap, which is its quasiparticle gap less the exciton's binding", "method": {"name": "G₀W₀ with the Bethe–Salpeter equation, starting from the crystal as relaxed in r²SCAN", "program": "dft", "as_run": ["Optical gap by G₀W₀ and the Bethe–Salpeter equation, in the DFT code, from r²SCAN's states on its structure from r²SCAN. Spin–orbit coupling, phonons and the ions' screening are left out."], "by_quantity": ["optical gap: G₀W₀ and the Bethe–Salpeter equation, for the lowest exciton, which may be dark or indirect"], "in_general": "The lowest singlet exciton's binding energy is taken off G₀W₀'s gap from r²SCAN, which copper can make 1 eV too low. Spin–orbit coupling, phonons and the ions' screening are left out. The result missed 45 measured optical gaps above 3 eV by 0.4 eV on average, against HSE06's 0.8. It was 0.3 eV too high in d⁰ and f⁰ oxides under 5 eV, probably partly because our basis is incomplete, and averaged 0.3 too low above 5 eV. The DFT code calculates the quasiparticle levels and solves the equation. Our own scripts extrapolate both in k-points and basis, subtract the binding from the gap, and use the Wannier–Mott formula for an exciton that is too wide.", "caveats": ["Those differ slightly, which adds to the error of any difference between the runs, and can by itself fail a check.", "No parameter was fitted to measurement, but r²SCAN is G₀W₀'s usual start here because it came nearest to measured gaps in tests, which may have included this crystal."]}, "notes": ["Optical gap by G₀W₀ and the Bethe–Salpeter equation, in the DFT code, from r²SCAN's states on its structure from r²SCAN. Spin–orbit coupling, phonons and the ions' screening are left out."], "caution": "Some of these results are doubtful; see the notes after them.", "values": {"optical_gap_by_G₀W₀_and_the_Bethe–Salpeter_equation_in_eV": 3.59, "energy_of_the_lowest_direct_exciton_by_G₀W₀_and_the_Bethe–Salpeter_equation_in_eV": 3.59, "excess_of_the_least_direct_gap_over_the_band_gap_by_G₀W₀_before_the_exciton_in_eV": 0, "binding_energy_of_the_exciton_that_the_optical_gap_counts_in_eV": 0.3, "band_gap_by_G₀W₀_before_the_exciton_in_eV": 3.89, "is_found_to_have_a_dark_or_weak_lowest_exciton_with_no_bright_line_within_0.4_eV_(counted_as_no_if_its_brightness_isn't_calculated)": false}, "structure": {"cell": {"a": 12.17, "b": 7.077, "c": 12.15, "beta": 110.04}, "sites": [["Li", "4a", 0, 0.101, 0], ["Li", "4a", 0.2082, 0.2937, 0.6599], ["In", "4a", 0.0218, 0.4022, 0.3093], ["In", "4a", 0.344, 0.0694, 0.0046], ["Si", "4a", 0.2741, 0.2322, 0.2483], ["S", "4a", 0.0159, 0.2545, 0.4916], ["S", "4a", 0.2007, 0.2563, 0.0638], ["S", "4a", 0.2065, 0.0142, 0.7998], ["S", "4a", 0.2259, 0.4768, 0.3226], ["S", "4a", 0.3953, 0.2293, 0.6189], ["S", "4a", 0.4587, 0.2428, 0.3046]], "relaxed_in": "r²SCAN", "starting_structure": "a measured one from the Crystallography Open Database"}, "notes_on_the_results": {"notes": ["Band gap by G₀W₀: 3.89 eV, direct, at Γ.", "On r²SCAN's bands, all moved by one shift, the equation binds the lowest singlet exciton by 0.31 eV below the least direct gap, with an electronic permittivity of 4.24 in the random-phase approximation, after numerical corrections to the 0.40 and 0.32 eV that meshes of 24 and 64 k-points give. On G₀W₀'s own levels, by a run on a coarse mesh, that becomes 0.30 eV.", "The lowest singlet is weak, with an oscillator strength of about 0.05 per nm³, under the 0.1 that counts as bright. It sets the optical gap all the same, since it can still absorb a little, by itself or with a phonon. The first bright line lies about 278 meV above it.", "Optical gap: 3.59 eV, with a numerical error of about 0.06 eV. Even the finer mesh leaves the exciton little room along one direction, so the binding may be too strong by more than the numerical error allows for.", "Spin–orbit coupling changes r²SCAN's gap by under 0.02 eV, which isn't included."], "on_the_method": {"caveats": ["Even the finer mesh leaves the exciton little room along one direction, so the binding may be too strong by more than the numerical error allows for."], "uncertainty_of_the_calculation": {"optical gap": "0.06 eV"}}}, "run_times": {"this_calculation": ["G₀W₀@r²SCAN quasiparticle energies with their ground state, 2 runs (22 atoms, 1,188 bands, 100 eV screening cutoff): 69 s (4 k-points) and 80 s (3 k-points) on 4 vCPUs (Intel Xeon).", "G₀W₀@r²SCAN quasiparticle energies with their ground state (22 atoms, 15 k-points, 1,188 bands, 100 eV screening cutoff): 81 s on 16 vCPUs (AMD EPYC).", "G₀W₀@r²SCAN quasiparticle energies with their ground state, 2 runs (22 atoms, 3 k-points): 5.9 min (1,289 bands, 105 eV screening cutoff) and 17 min (2,454 bands, 165 eV screening cutoff) on 16 vCPUs.", "G₀W₀@r²SCAN quasiparticle energies with their ground state (22 atoms, 3 k-points, 4,768 bands, 260 eV screening cutoff): 22 min on 60 vCPUs (AMD EPYC).", "r²SCAN single point with band energies (22 atoms, 24 k-points, bands at 6 k-points): 17 s on 4 vCPUs (AMD EPYC).", "r²SCAN single point with band energies, 2 runs (22 atoms, 81 k-points): 23 s (bands at 11 k-points) and 24 s (bands at 53 k-points) on 16 vCPUs (Intel Xeon).", "r²SCAN DFPT permittivity and Born charges with their ground state (22 atoms, 63 k-points, 320-point k-mesh for the field's response in a reduced basis): 6.0 min on 16 vCPUs (AMD EPYC).", "BSE@r²SCAN singlet and triplet excitons with their ground state and RPA screening, 4 runs (22 atoms): from 3.7 min (24 k-points, 15 valence and 5 conduction bands, 395 empty bands in the screening, 50 eV screening cutoff) to 15 min (4×4×4 k-mesh, 15 valence and 5 conduction bands, 395 empty bands in the screening, 50 eV screening cutoff) on 16 vCPUs, summing to 35 min.", "BSE@G₀W₀@r²SCAN singlet exciton with its quasiparticle energies and ground state (22 atoms, 24 k-points, 15 valence and 5 conduction bands, 1,116 empty bands in the screening, 100 eV screening cutoff): 45 min on 16 vCPUs (Intel Xeon).", "r²SCAN+SOC single point with band energies (22 atoms, 24 k-points, with a search for the band edges over many further k-points): 62 s on 16 vCPUs (AMD EPYC).", "Together these used 52 vCPU-hours."]}}